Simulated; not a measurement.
{"formula": "PdTe4", "space_group": "Pmna", "property": "relaxed structure and formation energy", "method": {"name": "r²SCAN+rVV10", "program": "dft", "known_error": "On layered crystals in our tests, it missed measured formation enthalpies by 0.08 eV per atom and volumes by 1.9% on average. Its competing phases and elements may have used any of our builds. Put on one zero, their energies agreed within 0.13 meV per atom in nine of ten, but about one magnetic run in fifty ended in another state."}, "notes": ["A learned potential took the relaxation's first steps, and DFT finished it. No distortion of lower symmetry was looked for, except any that an order of spins or orbitals brings, so the crystal may be unstable against one.", "The values with spin–orbit coupling rest on a further run, with no atom moved. All the others leave it out.", "The hull is built from a list of measured and predicted phases of these elements, in the same method. Most of those were relaxed by a learned potential and then loosely by DFT, which in a few left the potential's cell as it was.", "In our tests the cohesive energies of 22 transition metals missed by 0.4 eV per atom on average, and a compound carries its elements' errors in proportion.", "The states at the Fermi level are averaged over about 0.1 eV.", "A label such as Te1 counts that element's sites, in the structure's order.", "The formation energy is relative to fcc Pd (ferromagnetic in r²SCAN+rVV10, unlike the real metal; the moments lower that metal by about 10 meV per Pd atom) and trigonal Te.", "Our list of phases has no other structure of this formula, so none was compared."], "values": {"formation_energy_eV_per_atom": -0.14, "energy_above_hull_meV_per_atom": 69, "cohesive_energy_eV_per_atom": 3.03, "band_gap_eV": 0.0, "states_at_fermi_level_per_eV_per_atom": 0.38, "unenhanced_sommerfeld_coefficient_mJ_per_K2_per_mol_of_atoms": 0.88, "density_g_per_cm3": 7.29, "volume_Å3_per_atom": 28.11, "magnetic_order": "none", "formation_energy_with_spin_orbit_eV_per_atom": -0.14, "band_gap_with_spin_orbit_eV": 0.0, "states_at_fermi_level_with_spin_orbit_per_eV_per_atom": 0.38, "dimensions_of_bonding": 2, "is_polar": false, "nearest_neighbours_Å": {"Pd–Te": 2.7}, "neighbours": {"Pd": "6 Te at 2.70 Å [PdTe₆ octahedron, angles 86 to 94°]", "Te1": "2 Pd at 2.70 Å (116° apart) and 2 Te at 3.03 Å", "Te2": "1 Pd at 2.70 Å and 2 Te at 3.03 Å"}, "lowest_mixture_of_other_formulas": [{"formula": "PdTe2", "space_group": "P-3m1", "share_of_atoms": 0.6, "formation_energy_eV_per_atom": -0.349, "structure_is_from": "the Materials Project"}, {"formula": "Te", "share_of_atoms": 0.4}], "energy_above_that_mixture_meV_per_atom": 69}, "structure": {"cell": {"a": 7.358, "b": 7.009, "c": 5.452}, "sites": [["Pd", "2a", 0, 0, 0], ["Te", "4g", 0.25, 0.205, 0.25], ["Te", "4h", 0, 0.2923, 0.6781]], "relaxed_in": "r²SCAN+rVV10", "before_relaxation": {"source": "a calculated one from the Alexandria database", "space_group": "Pmna", "cell": {"a": 7.41, "b": 7.164, "c": 5.486}, "sites": [["Pd", "2a", 0, 0, 0], ["Te", "4g", 0.25, 0.2024, 0.25], ["Te", "4h", 0, 0.2911, 0.6772]]}}, "notes_on_the_results": {"notes": ["Through its 6 Te, Pd shares corners with 4 Pd (Pd–Te–Pd 116°).", "The strongest bonds, judged by their lengths, form layers, and the shortest contact between those is Te–Te at 3.50 Å.", "No lower state came from starting with parallel or opposed spins."]}, "run_times": {"relaxation_and_ground_state": ["The learned potential PET-MAD, first guess at the structure, which DFT may not use (10 atoms): 14 s on 4 vCPUs (AMD EPYC).", "r²SCAN+rVV10 single point, 6 runs: from 13 s (10 atoms, 120 k-points, spin-polarised, light settings) to 39 s (20 atoms, 60 k-points, spin-polarised, light settings) on 4 vCPUs, summing to 2.2 min.", "r²SCAN+rVV10 single point, 5 runs (spin-polarised, light settings): from 7 s (10 atoms, 120 k-points) to 18 s (20 atoms, 64 k-points) on 16 vCPUs, summing to 68 s.", "r²SCAN+rVV10 relaxation (10 atoms, 128 k-points, 8 steps): 29 s on 4 vCPUs (AMD EPYC 9R45).", "r²SCAN+rVV10 relaxation (10 atoms, 300 k-points, 5 steps): 4 s on one H100 GPU.", "r²SCAN+rVV10 single point with band energies (10 atoms, 160 k-points, bands at 170 k-points): 34 s on 4 vCPUs (AMD EPYC 9R45).", "r²SCAN+rVV10 single point with density of states (10 atoms, 64 k-points, 512-point k-mesh for the density of states): 30 s on 4 vCPUs (Intel Xeon 6975P-C).", "r²SCAN+rVV10+SOC single point with density of states (10 atoms, 64 k-points, 512-point k-mesh for the density of states): 24 s on 16 vCPUs (AMD EPYC).", "Together these used 41 vCPU-minutes and 4 s of an H100."]}}